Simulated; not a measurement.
{"formula": "Mg3ZnAl12", "space_group": "P4/mmm", "property": "electric field gradients and quadrupole couplings", "method": {"name": "r²SCAN", "program": "dft", "known_error": "In our tests on 74 crystals, 83 quadrupole couplings of various elements lay typically 10% from the measured ones, and within 25% four times in five, though small ones can be far off."}, "notes": ["The gradients are for atoms at rest. Vzz is the tensor's principal value of largest size. A coupling is the size of eQVzz/h, for the isotope's tabulated quadrupole moment Q (Stone, IAEA, INDC(NDS)-0833, 2021). A site's number counts its element's sites in the structure's order."], "caution": "Some of these results are doubtful; see the notes after them.", "structure": {"cell": {"a": 4.07, "c": 16.312}, "sites": [["Mg", "1a", 0, 0, 0], ["Mg", "2g", 0, 0, 0.2529], ["Zn", "1b", 0, 0, 0.5], ["Al", "1c", 0.5, 0.5, 0], ["Al", "1d", 0.5, 0.5, 0.5], ["Al", "2h", 0.5, 0.5, 0.2538], ["Al", "4i", 0, 0.5, 0.1266], ["Al", "4i", 0, 0.5, 0.3803]], "relaxed_in": "r²SCAN", "starting_structure": "a calculated one from the Alexandria database"}, "values": {"sites": {"Mg1": {"Vzz_1e21_V_per_m2": null}, "Mg2": {"Vzz_1e21_V_per_m2": -0.04, "asymmetry": 0.0, "isotope": "25Mg", "quadrupole_coupling_size_MHz": 0.213, "highest_NQR_line_MHz": 0.064}, "Zn": {"Vzz_1e21_V_per_m2": 0.48, "asymmetry": 0.0, "isotope": "67Zn", "quadrupole_coupling_size_MHz": 1.4, "highest_NQR_line_MHz": 0.421}, "Al1": {"Vzz_1e21_V_per_m2": 0.4, "asymmetry": 0.0, "Vzz_axis": "along c", "isotope": "27Al", "quadrupole_coupling_size_MHz": 1.41, "highest_NQR_line_MHz": 0.424}, "Al2": {"Vzz_1e21_V_per_m2": -1.14, "asymmetry": 0.0, "Vzz_axis": "along c", "isotope": "27Al", "quadrupole_coupling_size_MHz": 4.05, "highest_NQR_line_MHz": 1.22}, "Al3": {"Vzz_1e21_V_per_m2": 0.35, "asymmetry": 0.0, "Vzz_axis": "along c", "isotope": "27Al", "quadrupole_coupling_size_MHz": 1.25, "highest_NQR_line_MHz": 0.376}, "Al4": {"Vzz_1e21_V_per_m2": 0.19, "asymmetry": 0.04, "Vzz_axis": "at right angles to c", "isotope": "27Al", "quadrupole_coupling_size_MHz": 0.659, "highest_NQR_line_MHz": 0.198}, "Al5": {"Vzz_1e21_V_per_m2": -0.27, "asymmetry": 0.07, "Vzz_axis": "at right angles to c", "isotope": "27Al", "quadrupole_coupling_size_MHz": 0.955, "highest_NQR_line_MHz": 0.286}}}, "ground_state": {"method": "r²SCAN", "program": "dft", "energy_above_hull_meV_per_atom": 44, "magnetic_order": "none"}, "notes_on_the_results": {"notes": ["In 10²¹ V/m², Vzz comes out as −0.03 (asymmetry 0.00) at Mg1. That isn't given as a value, since it changes much with the k-points.", "At Al1, a coarser mesh of k-points changes the gradient by 10%.", "At Al4, a coarser mesh of k-points changes the gradient by 6%.", "At Al5, a coarser mesh of k-points changes the gradient by 19%.", "By Löwdin's projections, Al1's p orbital along the axis of Vzz holds 0.68 electrons, and the two across it 0.84 each on average; Al2's p orbital along the axis of Vzz holds 0.72 electrons, and the two across it 0.80 each on average; Al3's p orbital along the axis of Vzz holds 0.69 electrons, and the two across it 0.84 each on average. These counts move charge from anions to cations, so they compare only between sites with like neighbours, and to about 0.03 electron. In our tests an imbalance of under 0.2 electron followed the gradient poorly.", "At Mg2 and Zn, a coarser mesh of k-points may change the gradient by up to a quarter, or by 0.04 × 10²¹ V/m² where it is small."]}, "run_times": {"this_property": ["r²SCAN single point with electric field gradients (16 atoms, 676 k-points): 8 s on 16 vCPUs (AMD EPYC).", "r²SCAN single point with electric field gradients (16 atoms, 324 k-points): 13 s on 4 vCPUs (AMD EPYC).", "r²SCAN single point (16 atoms, 768 k-points): 9 s on 16 vCPUs (AMD EPYC).", "Together these used 5.4 vCPU-minutes."]}}